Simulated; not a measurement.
{"formula": "C14H10Cl4", "space_group": "P2_1", "property": "orbital make-up of the electronic states", "method": {"name": "r²SCAN+rVV10, with Löwdin's projections of the states", "program": "our DFT code", "known_error": "In our tests on 61 crystals, our DFT code and VASP agreed within 0.05 eV on a centre and 1 point on a share nine times in ten, but another choice of orbitals often changes a share by 10 to 60% of itself, and typically moves a centre by 0.1 eV, or by 0.3 for an early metal's d and 0.7 for a metal's p."}, "notes": ["Our DFT code projects the states on free atoms' orbitals, made orthogonal by Löwdin's method, and our own script averages over energy, so counts and shares are approximate.", "A shell's centre is the mean energy of the middle 80% of its filled states, over all its element's atoms, and its marks are the means around their 10% and 90% points. Its count includes its share of the bonds, so a formally empty shell has one too.", "Energies are from the valence-band top, and states are counted down to −12 eV, or −17 for C 2p and Cl 3p. A shell may have gaps between its marks, so its centre is a mean and needn't be a level. Weight in a distant band can pull a mark far out, and the centre too.", "The shares of the highest filled and the lowest empty state are means over any states that are degenerate with them. Those within 0.3 eV can differ, since a flatter band nearby can outweigh that state.", "The rest of the states lies in shells that aren't named, such as most elements' outer s, or in no orbital, as between the atoms.", "The remaining notes are on the crystal's structure and ground state.", "In a crystal of molecules, the gap in r²SCAN+rVV10 was typically 35 to 45% narrower than by G₀W₀ in our tests."], "values": {"filled_shells": {"C 2p": {"electrons_per_atom": 3.1, "centre_eV": null, "lower_mark_eV": null, "upper_mark_eV": -0.8}, "H 1s": {"electrons_per_atom": 0.7, "centre_eV": -5.55, "lower_mark_eV": -9.8, "upper_mark_eV": -2.8}, "Cl 3p": {"electrons_per_atom": 5.1, "centre_eV": -2.89, "lower_mark_eV": -6.3, "upper_mark_eV": -1.3}}, "shares_within_0.3_eV_of_the_valence_band_top_percent": {"C 2p": 76, "Cl 3p": 23, "the rest": 1}, "shares_within_0.3_eV_of_the_conduction_band_bottom_percent": {"C 2p": 82, "Cl 3p": 6, "H 1s": 1, "the rest": 12}, "shares_of_the_highest_filled_state_percent": {"C 2p": 72, "Cl 3p": 26, "the rest": 1}, "shares_of_the_lowest_empty_state_percent": {"C 2p": 84, "Cl 3p": 5, "H 1s": 1, "the rest": 10}}, "structure": {"cell": {"a": 6.086, "b": 11.929, "c": 9.336, "beta": 105.54}, "sites": [["C", "2a", 0.0103, 0, 0.0569], ["C", "2a", -0.0037, 0.6679, 0.2472], ["C", "2a", 0.0456, 0.0882, 0.2979], ["C", "2a", 0.0786, 0.9935, 0.9122], ["C", "2a", 0.08, 0.8737, 0.8554], ["C", "2a", 0.0781, 0.5685, 0.2023], ["C", "2a", 0.1166, 0.0748, 0.1692], ["C", "2a", 0.138, 0.5264, 0.6837], ["C", "2a", 0.1425, 0.743, 0.3401], ["C", "2a", 0.1732, 0.4385, 0.9207], ["C", "2a", 0.2478, 0.4516, 0.7939], ["C", "2a", 0.3095, 0.5435, 0.2568], ["C", "2a", 0.3729, 0.7176, 0.3882], ["C", "2a", 0.458, 0.6171, 0.35], ["H", "2a", 0.086, 0.333, 0.1734], ["H", "2a", 0.0788, 0.8217, 0.3703], ["H", "2a", 0.1307, 0.149, 0.3801], ["H", "2a", 0.1828, 0.1893, 0.7946], ["H", "2a", 0.196, 0.5379, 0.5845], ["H", "2a", 0.2528, 0.0247, 0.9318], ["H", "2a", 0.2606, 0.3786, 1.004], ["H", "2a", 0.3796, 0.4667, 0.2252], ["H", "2a", 0.3925, 0.4036, 0.7814], ["H", "2a", 0.3626, 0.097, 0.6101], ["Cl", "2a", 0.1746, 0.8727, 0.6898], ["Cl", "2a", 0.2631, 0.7866, 0.9924], ["Cl", "2a", 0.341, 0.1587, 0.1491], ["Cl", "2a", 0.4395, 0.3159, 0.5074]], "relaxed_in": "r²SCAN+rVV10", "starting_structure": "a measured one from the Crystallography Open Database"}, "ground_state": {"method": "r²SCAN+rVV10", "program": "our DFT code", "energy_above_hull_meV_per_atom": 177, "magnetic_order": "none"}, "notes_on_the_results": {"notes": ["Part of C 2p lies far down, among the s bands, which pull its lower mark down to −11.8 eV, and can pull its centre too, which comes out at −5.21 eV, so neither is given as a value."]}, "run_times": {"this_property": ["Our DFT code, r²SCAN+rVV10 single point with density of states (56 atoms, 45 k-points, 350-point k-mesh for the density of states): 3.4 min on 16 vCPUs (AMD EPYC)."]}}